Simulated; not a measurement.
{"material": "Pa-3 PdAs₂(100) on I4/m Ti₄O₅(100)", "family": "joints between two conductors", "design": {"substrate": "Ti4O5", "film": "PdAs2", "fit": 1}, "method": "One abrupt interface between two stoichiometric slabs in vacuum, at 0 K, with the film strained to the substrate. Indices are on the axes of each space group's standard setting. Each crystal was relaxed beforehand in r²SCAN+rVV10 in VASP. The learned potential PET-MAD ranked its faces and endings, and with D3 chose the arrangement, and but for magnetic metals and some other magnets set the film's thinning and inner displacements and each slab's far face, which DFT holds as they are. r²SCAN+rVV10 in our DFT code (PAW, 480 eV, dipole correction) relaxed up to 6 Å on each side of the interface, and the same atoms of each slab alone, for up to three pairs of endings. The values are those of the pair with the highest work of separation less the cost of its two cuts, which is the potential's less what the bare slabs gain in DFT.", "check_against_measurements": {"summary": "The works were compared with published values for 30 pairs. The 6 pairs of solid elements, whose values rest on estimated surface energies, were 0.27 J/m² off (root mean square), but the 24 of a metal on a carbide, nitride or boride, mostly measured as liquid drops and then raised by 28% (the median by which the solid metals' calculated surface energies exceed their liquids' measured surface tensions), were 1.3 J/m² too high on average, and their differences hardly beat predicting none (1.15 against 1.26 J/m²). The work functions of 41 faces, nearly all of elements, were 0.31 eV off, and 0.11 eV too low on average. Works between other compounds, and the distance, are unchecked. About a fifth of the library was added after this comparison: most of its magnets, ordered alloys and semimetals, every crystal of over 24 atoms, and those with Pr, Nd or a noble gas.", "properties": {"work of separation": {"bar": "missed, with an error in a change of 1.18 J/m², against a bar of 0.45 and 1.44 for predicting no change", "least_change_taken_as_resolved": "1.45 J/m²"}, "contact potential": {"bar": "missed, with an error in a change of 0.41 eV, against a bar of 0.30 and 0.82 for predicting no change", "least_change_taken_as_resolved": "0.45 eV"}}}, "warnings": ["Nothing tests how far the two crystals would react in time, or whether this interface could be grown. Other faces, endings or oxygen contents can give very different values."], "caution": "Some of these results are doubtful; see the notes after them.", "substrate": {"formula": "Ti4O5", "space_group": "I4/m", "lattice_lengths_A": [6.59, 6.59, 4.143], "face": "(100)", "cells_in_the_ending": 1, "outer_planes_before_relaxing": "TiO, TiO at 0.7 Å, TiO at 1.4 Å, TiO at 2.0 Å", "on_the_relaxed_bare_face": "each element's outermost atom lies at a depth of 0.0 Å for O and 0.4 Å for Ti", "bare_work_function_eV": 2.83}, "film": {"formula": "PdAs2", "space_group": "Pa-3", "lattice_lengths_A": [6.01, 6.01, 6.01], "face": "(100)", "cells_in_the_ending": 1, "outer_planes_before_relaxing": "As₂, Pd₂ at 0.7 Å, As₂ at 1.4 Å", "on_the_relaxed_bare_face": "each element's outermost atom lies at a depth of 0.0 Å for As and 0.8 Å for Pd", "note": "The lattice lengths are the unstrained crystal's, and the bare levels the strained film's.", "bare_work_function_eV": 5.12}, "fit": "3 cells of PdAs₂(100) on 4 of Ti₄O₅(100), with [011] along [001], in 109.2 Å² and 216 atoms; the film is strained by +3.4% and −2.5% in the plane and +0.1% along its normal", "values": {"work_of_separation_J_per_m2": 2.1, "shortest_distance_across_A": 2.4, "contact_potential_eV": 2.29}, "standard_errors": {}, "definitions": {"work_of_separation_J_per_m2": "The energy to part the interface into two relaxed slabs, with the film still strained.", "shortest_distance_across_A": "The shortest distance between an atom of the substrate and one of the film.", "contact_potential_eV": "The film's work function less the substrate's, on the bare faces that join."}, "search": ["the learned potential PET-MAD, with D3's dispersion, relaxed 48 placings of 3 pairs of endings, and has a work of separation of 2.33 J/m² for this one", "Ti₄O₅ ends, before relaxing and in one cell of its face, in TiO, TiO at 0.7 Å, TiO at 1.4 Å, TiO at 2.0 Å", "PdAs₂ ends, before relaxing and in one cell of its face, in As₂, Pd₂ at 0.7 Å, As₂ at 1.4 Å"], "other_endings": ["in the same DFT with Ti₄O₅ ending in TiO, TiO at 0.8 Å, O at 1.4 Å, TiO at 2.1 Å, which ranks 0.57 J/m² behind: contact potential +2.51 eV and work of separation 1.64 J/m², with a bare work function of 2.61 eV for Ti₄O₅ and As–Ti nearest across (its joined cell's furthest atom, of Ti, moved 0.67 Å)", "in the same DFT with Ti₄O₅ ending in O, TiO at 0.7 Å, TiO at 1.3 Å, TiO at 2.0 Å, which ranks 0.97 J/m² behind: contact potential +1.69 eV and work of separation 1.18 J/m², with a bare work function of 3.43 eV for Ti₄O₅ and Pd–Ti nearest across (its joined cell's furthest atom, of Ti, moved 0.76 Å)"], "bonding": "shortest distance across 2.40 Å (As–Ti, the film's atom first); contacts within 1.17 times their covalent radii and 0.7 Å of both atoms' shortest: As–Ti 16.5 per nm² at 2.40–3.17 Å, Pd–Ti 7.3 per nm² at 2.65–3.50 Å", "structure": {"cell_A": [[-8.287, 0.0, 0.0], [-4.143, -13.181, 0.0], [0.0, 0.0, 38.4]], "symbols": "O O Ti O Ti Ti O Ti O O O Ti O Ti Ti O Ti O O O Ti O Ti Ti O Ti O O O Ti O Ti Ti O Ti O O O Ti O Ti Ti O Ti O O O Ti O Ti Ti O Ti O O O Ti O Ti Ti O Ti O O O Ti O Ti Ti O Ti O O O Ti O Ti Ti O Ti O O O Ti O Ti Ti O Ti O O O Ti O Ti Ti O Ti O O O Ti O Ti Ti O Ti O O O Ti O Ti Ti O Ti O O O Ti O Ti Ti O Ti O O O Ti O Ti Ti O Ti O O O Ti O Ti Ti O Ti O As As Pd Pd As As As As Pd Pd As As As As Pd Pd As As As As Pd Pd As As As As Pd Pd As As As As Pd Pd As As As As Pd Pd As As As As Pd Pd As As As As Pd Pd As As As As Pd Pd As As As As Pd Pd As As As As Pd Pd As As", "substrate_atoms": 144, "positions_from_the_learned_potential_A": [[-8.3, -6.79, 7.08], [-6.22, -2.15, 7.51], [-4.15, -1.95, 7.68], [-8.29, -3.96, 8.02], [-6.22, -3.96, 8.37], [-4.15, -5.86, 8.63], [-6.22, -5.96, 8.91], [-6.22, -1.45, 9.52], [-8.29, -1.27, 9.52], [-6.22, -3.34, 10.16], [-8.29, -5.36, 10.74], [-6.22, -5.2, 10.91], [-6.21, -0.58, 11.49], [-8.28, -0.72, 11.57], [-6.22, -2.58, 12.01], [-8.29, -2.7, 12.2], [-8.29, -4.72, 12.74], [-6.21, -4.55, 12.86], [-8.29, -6.59, 13.45], [-6.21, -2.04, 14.05], [-4.12, -1.85, 14.13], [-8.37, -3.87, 14.7], [-6.33, -4.01, 14.9], [-4.07, -5.86, 15.35], [-6.17, -6.01, 15.35], [-6.36, -1.34, 15.98], [-8.38, -1.23, 16.16], [-6.33, -3.18, 16.75], [-8.46, -5.32, 17.48], [-6.43, -5.12, 17.25], [-6.3, -0.55, 17.94], [-8.36, -0.66, 18.23], [-6.31, -2.5, 18.68], [-8.35, -2.6, 18.69], [-8.46, -4.36, 19.61], [-6.41, -4.43, 19.16], [-4.15, -6.79, 7.08], [-2.08, -2.15, 7.51], [-8.29, -1.95, 7.68], [-4.15, -3.96, 8.02], [-2.07, -3.96, 8.37], [-8.29, -5.86, 8.63], [-2.08, -5.96, 8.91], [-2.08, -1.45, 9.52], [-4.15, -1.27, 9.52], [-2.07, -3.34, 10.16], [-4.14, -5.36, 10.74], [-2.07, -5.2, 10.91], [-2.07, -0.58, 11.49], [-4.14, -0.72, 11.57], [-2.07, -2.58, 12.01], [-4.14, -2.7, 12.2], [-4.14, -4.72, 12.74], [-2.07, -4.55, 12.86], [-4.14, -6.59, 13.45], [-2.07, -2.04, 14.05], [-8.26, -1.84, 14.17], [-4.22, -3.89, 14.7], [-2.17, -4.02, 14.89], [-8.23, -5.82, 15.38], [-2.01, -6.01, 15.32], [-2.16, -1.38, 16.02], [-4.22, -1.22, 16.08], [-2.15, -3.25, 16.75], [-4.31, -5.32, 17.34], [-2.22, -5.2, 17.26], [-2.13, -0.58, 17.99], [-4.18, -0.71, 18.09], [-2.14, -2.58, 18.68], [-4.23, -2.62, 18.61], [-4.3, -4.48, 19.19], [-2.23, -4.59, 19.13], [-4.15, -0.2, 7.08], [-6.22, -8.74, 7.51], [-4.15, -8.54, 7.68], [-8.29, -10.55, 8.02], [-6.22, -10.55, 8.37], [-4.15, -12.45, 8.63], [-6.22, -12.56, 8.91], [-6.22, -8.04, 9.52], [-8.29, -7.86, 9.52], [-6.22, -9.93, 10.16], [-8.29, -11.95, 10.74], [-6.22, -11.79, 10.91], [-6.21, -7.17, 11.49], [-8.28, -7.31, 11.57], [-6.22, -9.17, 12.01], [-8.29, -9.29, 12.2], [-8.29, -11.31, 12.74], [-6.21, -11.14, 12.86], [-4.14, 0.0, 13.45], [-6.21, -8.63, 14.05], [-4.12, -8.44, 14.15], [-8.36, -10.45, 14.7], [-6.32, -10.62, 14.9], [-4.06, -12.45, 15.39], [-6.14, -12.62, 15.37], [-6.35, -7.96, 15.99], [-8.4, -7.81, 16.08], [-6.26, -9.79, 16.75], [-8.36, -11.9, 17.42], [-6.32, -11.71, 17.26], [-6.41, -7.14, 17.92], [-8.46, -7.35, 18.09], [-6.34, -9.08, 18.74], [-8.37, -9.32, 18.38], [-8.31, -10.91, 19.55], [-6.29, -11.09, 19.14], [-8.3, -0.2, 7.08], [-10.36, -8.74, 7.51], [-8.29, -8.54, 7.68], [-4.15, -10.55, 8.02], [-10.36, -10.55, 8.37], [-8.29, -12.45, 8.63], [-10.36, -12.56, 8.91], [-10.36, -8.04, 9.52], [-4.15, -7.86, 9.52], [-10.36, -9.93, 10.16], [-4.14, -11.95, 10.74], [-10.36, -11.79, 10.91], [-10.35, -7.17, 11.49], [-4.14, -7.31, 11.57], [-10.36, -9.17, 12.01], [-4.14, -9.29, 12.2], [-4.14, -11.31, 12.74], [-10.36, -11.14, 12.86], [-8.29, 0.0, 13.45], [-10.36, -8.63, 14.05], [-8.26, -8.44, 14.14], [-4.21, -10.48, 14.7], [-10.45, -10.62, 14.9], [-8.19, -12.41, 15.36], [-10.27, -12.6, 15.35], [-10.52, -7.92, 16.02], [-4.27, -7.82, 16.11], [-10.5, -9.8, 16.73], [-4.23, -11.87, 17.47], [-10.45, -11.73, 17.26], [-2.26, -7.16, 18.02], [-4.36, -7.3, 18.16], [-10.4, -9.14, 18.64], [-4.22, -9.16, 18.69], [-4.19, -10.94, 19.43], [-10.41, -11.08, 19.17], [-7.61, -5.19, 31.3], [-6.51, -1.9, 31.32], [-4.38, -7.41, 30.55], [-4.44, -2.95, 30.57], [-5.51, -5.18, 30.11], [-6.49, -8.61, 30.07], [-8.49, -6.33, 28.34], [-7.5, -2.95, 28.32], [-2.29, -5.13, 27.66], [-6.41, -5.14, 27.66], [-4.36, -3.95, 26.97], [-5.36, -7.33, 26.98], [-7.45, -5.15, 25.38], [-6.45, -1.68, 25.36], [-4.38, -7.37, 24.64], [-4.37, -2.91, 24.81], [-5.43, -5.16, 24.08], [-6.42, -8.56, 23.87], [-8.52, -6.34, 22.31], [-7.59, -3.01, 22.24], [-2.32, -5.17, 21.95], [-6.49, -5.16, 21.8], [-4.38, -3.99, 21.54], [-5.22, -7.07, 20.68], [-3.46, -0.8, 31.3], [-6.51, -10.69, 31.32], [-8.52, -3.02, 30.55], [-4.44, -11.73, 30.57], [-1.37, -0.79, 30.11], [-2.34, -4.22, 30.07], [-4.35, -1.93, 28.34], [-7.5, -11.74, 28.32], [-6.43, -0.73, 27.66], [-2.27, -0.75, 27.66], [-4.36, -12.73, 26.97], [-1.22, -2.94, 26.98], [-3.28, -0.67, 25.38], [-6.44, -10.51, 25.3], [-8.49, -2.93, 24.69], [-4.36, -11.72, 24.61], [-1.29, -0.71, 24.02], [-2.29, -4.13, 24.2], [-4.41, -1.88, 22.6], [-7.64, -11.53, 22.08], [-6.44, -0.98, 21.61], [-2.36, -0.71, 21.77], [-4.35, -13.15, 20.75], [-1.51, -2.96, 21.3], [-3.46, -9.59, 31.3], [-2.37, -6.29, 31.32], [-8.52, -11.81, 30.55], [-8.58, -7.34, 30.57], [-9.65, -9.58, 30.11], [-10.63, -13.0, 30.07], [-4.35, -10.72, 28.34], [-3.35, -7.34, 28.32], [-6.43, -9.52, 27.66], [-10.55, -9.54, 27.66], [-8.5, -8.34, 26.97], [-9.5, -11.73, 26.98], [-3.26, -9.55, 25.3], [-2.29, -6.22, 25.41], [-8.53, -11.7, 24.59], [-8.49, -7.37, 24.64], [-9.59, -9.52, 23.88], [-10.58, -12.92, 23.88], [-4.28, -10.7, 21.99], [-3.41, -7.38, 22.26], [-6.41, -9.37, 21.47], [-10.49, -9.39, 21.49], [-8.53, -8.07, 20.63], [-4.49, -0.1, 20.46]], "relaxed_positions_A": [[-8.3, -6.79, 7.08], [-6.22, -2.15, 7.51], [-4.15, -1.95, 7.68], [-8.29, -3.96, 8.02], [-6.22, -3.96, 8.37], [-4.15, -5.86, 8.63], [-6.22, -5.96, 8.91], [-6.22, -1.45, 9.52], [-8.29, -1.27, 9.52], [-6.22, -3.34, 10.16], [-8.29, -5.36, 10.74], [-6.22, -5.2, 10.91], [-6.21, -0.58, 11.49], [-8.28, -0.72, 11.57], [-6.22, -2.58, 12.01], [-8.29, -2.7, 12.2], [-8.29, -4.72, 12.74], [-6.21, -4.55, 12.86], [-8.29, -6.59, 13.45], [-6.21, -2.04, 14.05], [-4.15, -1.86, 14.09], [-8.29, -3.86, 14.66], [-6.23, -4.01, 14.9], [-4.15, -5.83, 15.37], [-6.22, -6.05, 15.38], [-6.2, -1.37, 16.0], [-8.26, -1.2, 16.08], [-6.21, -3.2, 16.74], [-8.31, -5.36, 17.44], [-6.28, -5.1, 17.25], [-6.23, -0.6, 17.94], [-8.26, -0.64, 18.44], [-6.15, -2.58, 18.65], [-8.2, -2.64, 18.69], [-8.32, -4.46, 19.77], [-6.29, -4.48, 19.17], [-4.15, -6.79, 7.08], [-2.08, -2.15, 7.51], [-8.29, -1.95, 7.68], [-4.15, -3.96, 8.02], [-2.07, -3.96, 8.37], [-8.29, -5.86, 8.63], [-2.08, -5.96, 8.91], [-2.08, -1.45, 9.52], [-4.15, -1.27, 9.52], [-2.07, -3.34, 10.16], [-4.14, -5.36, 10.74], [-2.07, -5.2, 10.91], [-2.07, -0.58, 11.49], [-4.14, -0.72, 11.57], [-2.07, -2.58, 12.01], [-4.14, -2.7, 12.2], [-4.14, -4.72, 12.74], [-2.07, -4.55, 12.86], [-4.14, -6.59, 13.45], [-2.07, -2.04, 14.05], [-8.29, -1.84, 14.07], [-4.14, -3.87, 14.67], [-2.06, -4.01, 14.91], [-8.29, -5.83, 15.38], [-2.08, -6.05, 15.37], [-2.02, -1.41, 16.01], [-4.11, -1.24, 16.06], [-2.02, -3.22, 16.76], [-4.17, -5.33, 17.37], [-2.06, -5.12, 17.24], [-1.98, -0.65, 17.99], [-4.07, -0.79, 18.12], [-2.01, -2.63, 18.76], [-4.09, -2.72, 18.59], [-4.16, -4.64, 19.36], [-2.06, -4.62, 19.15], [-4.15, -0.2, 7.08], [-6.22, -8.74, 7.51], [-4.15, -8.54, 7.68], [-8.29, -10.55, 8.02], [-6.22, -10.55, 8.37], [-4.15, -12.45, 8.63], [-6.22, -12.56, 8.91], [-6.22, -8.04, 9.52], [-8.29, -7.86, 9.52], [-6.22, -9.93, 10.16], [-8.29, -11.95, 10.74], [-6.22, -11.79, 10.91], [-6.21, -7.17, 11.49], [-8.28, -7.31, 11.57], [-6.22, -9.17, 12.01], [-8.29, -9.29, 12.2], [-8.29, -11.31, 12.74], [-6.21, -11.14, 12.86], [-4.14, 0.0, 13.45], [-6.21, -8.63, 14.05], [-4.15, -8.45, 14.12], [-8.29, -10.46, 14.68], [-6.21, -10.59, 14.95], [-4.11, -12.4, 15.44], [-6.19, -12.63, 15.43], [-6.23, -8.04, 15.99], [-8.3, -7.78, 16.1], [-6.17, -9.77, 16.81], [-8.24, -12.02, 17.41], [-6.18, -11.65, 17.31], [-6.27, -7.19, 17.9], [-8.34, -7.28, 18.27], [-6.24, -9.01, 19.0], [-8.25, -9.32, 18.49], [-8.24, -10.84, 19.86], [-6.23, -10.99, 19.21], [-8.3, -0.2, 7.08], [-10.36, -8.74, 7.51], [-8.29, -8.54, 7.68], [-4.15, -10.55, 8.02], [-10.36, -10.55, 8.37], [-8.29, -12.45, 8.63], [-10.36, -12.56, 8.91], [-10.36, -8.04, 9.52], [-4.15, -7.86, 9.52], [-10.36, -9.93, 10.16], [-4.14, -11.95, 10.74], [-10.36, -11.79, 10.91], [-10.35, -7.17, 11.49], [-4.14, -7.31, 11.57], [-10.36, -9.17, 12.01], [-4.14, -9.29, 12.2], [-4.14, -11.31, 12.74], [-10.36, -11.14, 12.86], [-8.29, 0.0, 13.45], [-10.36, -8.63, 14.05], [-8.28, -8.44, 14.11], [-4.14, -10.46, 14.67], [-10.36, -10.6, 14.94], [-8.26, -12.41, 15.39], [-10.33, -12.62, 15.39], [-10.39, -8.02, 16.02], [-4.17, -7.78, 16.12], [-10.39, -9.79, 16.81], [-4.12, -11.95, 17.54], [-10.33, -11.7, 17.3], [-2.13, -7.18, 17.98], [-4.22, -7.25, 18.25], [-10.26, -9.08, 18.82], [-4.12, -9.14, 18.76], [-4.02, -10.84, 19.73], [-10.28, -11.05, 19.23], [-7.5, -5.05, 31.4], [-6.4, -1.76, 31.42], [-4.27, -7.27, 30.65], [-4.33, -2.8, 30.66], [-5.4, -5.04, 30.21], [-6.38, -8.47, 30.17], [-8.38, -6.18, 28.43], [-7.39, -2.81, 28.42], [-2.18, -4.98, 27.76], [-6.3, -5.0, 27.76], [-4.24, -3.8, 27.07], [-5.25, -7.19, 27.08], [-7.32, -5.0, 25.47], [-6.35, -1.5, 25.44], [-4.25, -7.22, 24.77], [-4.26, -2.75, 24.92], [-5.3, -5.01, 24.19], [-6.29, -8.39, 24.01], [-8.43, -6.26, 22.39], [-7.51, -2.9, 22.36], [-2.23, -5.07, 22.0], [-6.41, -5.04, 21.86], [-4.3, -3.84, 21.62], [-5.13, -7.0, 20.78], [-3.35, -0.66, 31.4], [-6.4, -10.54, 31.42], [-8.41, -2.88, 30.65], [-4.33, -11.59, 30.66], [-1.26, -0.65, 30.21], [-2.23, -4.07, 30.17], [-4.24, -1.79, 28.43], [-7.39, -11.59, 28.42], [-6.32, -0.59, 27.76], [-2.16, -0.61, 27.76], [-4.24, -12.59, 27.07], [-1.11, -2.8, 27.08], [-3.15, -0.53, 25.49], [-6.32, -10.35, 25.43], [-8.37, -2.79, 24.79], [-4.24, -11.56, 24.71], [-1.18, -0.57, 24.1], [-2.17, -3.97, 24.25], [-4.35, -1.73, 22.7], [-7.53, -11.39, 22.28], [-6.38, -0.86, 21.69], [-2.33, -0.57, 21.89], [-4.34, -13.16, 20.78], [-1.42, -2.86, 21.34], [-3.35, -9.44, 31.4], [-2.26, -6.15, 31.42], [-8.41, -11.66, 30.65], [-8.47, -7.2, 30.66], [-9.54, -9.44, 30.21], [-10.52, -12.86, 30.17], [-4.24, -10.58, 28.43], [-3.24, -7.2, 28.42], [-6.32, -9.38, 27.76], [-10.44, -9.4, 27.76], [-8.39, -8.2, 27.07], [-9.39, -11.58, 27.08], [-3.12, -9.4, 25.42], [-2.19, -6.03, 25.49], [-8.4, -11.55, 24.73], [-8.39, -7.21, 24.76], [-9.46, -9.36, 23.99], [-10.46, -12.74, 23.96], [-4.16, -10.58, 22.22], [-3.31, -7.27, 22.36], [-6.24, -9.29, 21.64], [-10.39, -9.31, 21.6], [-8.4, -8.02, 20.75], [-4.38, -0.1, 20.45]], "largest_force_eV_per_A": 0.074}, "notes_on_the_results": {"warnings": ["The joined cell has rearranged, moving an atom of As in PdAs₂ by 2.0 Å, and another search could end elsewhere."]}, "run_times": ["structure search with the learned potential PET-MAD and D3 (216 atoms): 517 s on 16 vCPUs (Intel Xeon).", "r²SCAN+rVV10 relaxation of a slab in our DFT code, 8 runs (72 to 216 atoms): 147 to 2,004 s each on 16 vCPUs (Intel Xeon).", "r²SCAN+rVV10 single point of a slab in our DFT code, 3 runs (216 atoms): 234 to 677 s each on 60 vCPUs (AMD EPYC, Intel Xeon).", "r²SCAN+rVV10 single point of a slab in our DFT code, 4 runs (72 to 144 atoms): 207 to 304 s each on 16 vCPUs (Intel Xeon)."]}